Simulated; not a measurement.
{"series": "Monolayers of CuInP₂S₆'s type, with X, Bi and Se", "what_changes": "the element X", "about": "These values are gathered from the members' own records, and the series may have further members that aren't given here. A pair of members is compared in the methods that have both. The methods disagree on it if two put it in opposite orders, each by more than any stated margin, and it's otherwise too close to tell if one is within that margin. Signs are counted likewise. A percentage is null where the mean size is within the margin. Agreement between methods doesn't show that they're right.", "quantities": [{"quantity": "the size of the polarisation, in pC/m", "methods_and_checks": ["Plane-wave PAW DFT in VASP, for free-standing layers with static nuclei, each in its method's own structure. Any values in HSE06 or the RPA are instead single points on the r²SCAN+rVV10 structures. Each layer's type of structure is assumed, and it may never have been made in that form. The cell is hexagonal, with 10 atoms. The polar shift is the height of the mobile ion (Cu or Ag) over the middle of the chalcogens' two planes. The barrier is the top of the path over the polar form, with that form's lattice held. Polarisations, energies and gaps weren't checked against measurements. r²SCAN+rVV10's polar displacements are 21% off those measured in bulk crystals."], "members": [{"member": "AgBiP₂Se₆", "note": "Its HSE06 values are at 500 eV and 6×6 k-points, which is finer than in most cases.", "r²SCAN+rVV10": 0.69, "PBEsol": 1.71, "LDA": 1.77, "HSE06": 0.73, "r²SCAN": 0.0}, {"member": "CuBiP₂Se₆", "note": "In r²SCAN+rVV10, PBEsol and LDA another form lies lower. In PBEsol its path has a deeper well, and so a climb that is greater than the barrier.", "r²SCAN+rVV10": 2.57, "r²SCAN": 2.43, "PBEsol": 2.87, "LDA": 2.88, "HSE06": 2.55}], "agreement": {"margin": 0.1, "all methods": {"on_each_member's_sign": {"agree": 1, "disagree": 0, "too_close_to_tell": 1}, "on_each_pair's_order": {"agree": 1, "disagree": 0}}, "PBEsol against r²SCAN+rVV10": {"on_each_member's_sign": {"agree": 2, "disagree": 0}, "on_each_pair's_order": {"agree": 1, "disagree": 0}, "mean_difference": 0.66, "mean_absolute_difference_as_percent_of_the_mean_size": 40.5, "mean_absolute_difference_in_changes_between_members_as_percent_of_their_mean_size": 38.3}, "LDA against r²SCAN+rVV10": {"on_each_member's_sign": {"agree": 2, "disagree": 0}, "on_each_pair's_order": {"agree": 1, "disagree": 0}, "mean_difference": 0.695, "mean_absolute_difference_as_percent_of_the_mean_size": 42.6, "mean_absolute_difference_in_changes_between_members_as_percent_of_their_mean_size": 41.0}, "HSE06 against r²SCAN+rVV10": {"on_each_member's_sign": {"agree": 2, "disagree": 0}, "on_each_pair's_order": {"agree": 1, "disagree": 0}, "mean_difference": 0.01, "mean_absolute_difference_as_percent_of_the_mean_size": 1.8, "mean_absolute_difference_in_changes_between_members_as_percent_of_their_mean_size": 3.2}, "r²SCAN against r²SCAN+rVV10": {"on_each_member's_sign": {"agree": 1, "disagree": 0, "too_close_to_tell": 1}, "on_each_pair's_order": {"agree": 1, "disagree": 0}, "mean_difference": -0.415, "mean_absolute_difference_as_percent_of_the_mean_size": 25.5, "mean_absolute_difference_in_changes_between_members_as_percent_of_their_mean_size": 29.3}}}, {"quantity": "the barrier to uniform reversal with the lattice held, in meV per cell", "methods_and_checks": ["Plane-wave PAW DFT in VASP, for free-standing layers with static nuclei, each in its method's own structure. Any values in HSE06 or the RPA are instead single points on the r²SCAN+rVV10 structures. Each layer's type of structure is assumed, and it may never have been made in that form. The cell is hexagonal, with 10 atoms. The polar shift is the height of the mobile ion (Cu or Ag) over the middle of the chalcogens' two planes. The barrier is the top of the path over the polar form, with that form's lattice held. Polarisations, energies and gaps weren't checked against measurements. r²SCAN+rVV10's polar displacements are 21% off those measured in bulk crystals."], "members": [{"member": "AgBiP₂Se₆", "note": "Its HSE06 values are at 500 eV and 6×6 k-points, which is finer than in most cases.", "r²SCAN+rVV10": 1.11, "PBEsol": 42.31, "LDA": 70.06, "HSE06": 4.56}, {"member": "CuBiP₂Se₆", "note": "In r²SCAN+rVV10, PBEsol and LDA another form lies lower. In PBEsol its path has a deeper well, and so a climb that is greater than the barrier.", "r²SCAN+rVV10": 74.2, "r²SCAN": 99.79, "PBEsol": 36.62, "LDA": 36.61, "HSE06": 75.44}], "agreement": {"margin": 0.5, "all methods": {"on_each_member's_sign": {"agree": 2, "disagree": 0}, "on_each_pair's_order": {"agree": 0, "disagree": 1}}, "PBEsol against r²SCAN+rVV10": {"on_each_member's_sign": {"agree": 2, "disagree": 0}, "on_each_pair's_order": {"agree": 0, "disagree": 1}, "mean_difference": 1.81, "mean_absolute_difference_as_percent_of_the_mean_size": 104.6, "mean_absolute_difference_in_changes_between_members_as_percent_of_their_mean_size": 107.8}, "LDA against r²SCAN+rVV10": {"on_each_member's_sign": {"agree": 2, "disagree": 0}, "on_each_pair's_order": {"agree": 0, "disagree": 1}, "mean_difference": 15.7, "mean_absolute_difference_as_percent_of_the_mean_size": 141.5, "mean_absolute_difference_in_changes_between_members_as_percent_of_their_mean_size": 145.8}, "HSE06 against r²SCAN+rVV10": {"on_each_member's_sign": {"agree": 2, "disagree": 0}, "on_each_pair's_order": {"agree": 1, "disagree": 0}, "mean_difference": 2.34, "mean_absolute_difference_as_percent_of_the_mean_size": 6.2, "mean_absolute_difference_in_changes_between_members_as_percent_of_their_mean_size": 3.0}}}, {"quantity": "the energy with no polar shift over the polar form's, on that form's lattice, in meV per cell", "methods_and_checks": ["Plane-wave PAW DFT in VASP, for free-standing layers with static nuclei, each in its method's own structure. Any values in HSE06 or the RPA are instead single points on the r²SCAN+rVV10 structures. Each layer's type of structure is assumed, and it may never have been made in that form. The cell is hexagonal, with 10 atoms. The polar shift is the height of the mobile ion (Cu or Ag) over the middle of the chalcogens' two planes. The barrier is the top of the path over the polar form, with that form's lattice held. Polarisations, energies and gaps weren't checked against measurements. r²SCAN+rVV10's polar displacements are 21% off those measured in bulk crystals."], "members": [{"member": "AgBiP₂Se₆", "note": "Its HSE06 values are at 500 eV and 6×6 k-points, which is finer than in most cases.", "r²SCAN+rVV10": 1.1, "r²SCAN": 0.02, "PBEsol": 42.31, "LDA": 70.06, "HSE06": 4.56}, {"member": "CuBiP₂Se₆", "note": "In r²SCAN+rVV10, PBEsol and LDA another form lies lower. In PBEsol its path has a deeper well, and so a climb that is greater than the barrier.", "r²SCAN+rVV10": 108.17, "r²SCAN": 153.48, "PBEsol": 53.33, "LDA": 48.41, "HSE06": 85.96}], "agreement": {"margin": 0.5, "all methods": {"on_each_member's_sign": {"agree": 1, "disagree": 0, "too_close_to_tell": 1}, "on_each_pair's_order": {"agree": 0, "disagree": 1}}, "r²SCAN against r²SCAN+rVV10": {"on_each_member's_sign": {"agree": 1, "disagree": 0, "too_close_to_tell": 1}, "on_each_pair's_order": {"agree": 1, "disagree": 0}, "mean_difference": 22.1, "mean_absolute_difference_as_percent_of_the_mean_size": 42.5, "mean_absolute_difference_in_changes_between_members_as_percent_of_their_mean_size": 43.3}, "PBEsol against r²SCAN+rVV10": {"on_each_member's_sign": {"agree": 2, "disagree": 0}, "on_each_pair's_order": {"agree": 1, "disagree": 0}, "mean_difference": -6.82, "mean_absolute_difference_as_percent_of_the_mean_size": 87.9, "mean_absolute_difference_in_changes_between_members_as_percent_of_their_mean_size": 89.7}, "LDA against r²SCAN+rVV10": {"on_each_member's_sign": {"agree": 2, "disagree": 0}, "on_each_pair's_order": {"agree": 0, "disagree": 1}, "mean_difference": 4.6, "mean_absolute_difference_as_percent_of_the_mean_size": 117.8, "mean_absolute_difference_in_changes_between_members_as_percent_of_their_mean_size": 120.2}, "HSE06 against r²SCAN+rVV10": {"on_each_member's_sign": {"agree": 2, "disagree": 0}, "on_each_pair's_order": {"agree": 1, "disagree": 0}, "mean_difference": -9.38, "mean_absolute_difference_as_percent_of_the_mean_size": 23.5, "mean_absolute_difference_in_changes_between_members_as_percent_of_their_mean_size": 24.0}}}, {"quantity": "the polar shift, in Å", "methods_and_checks": ["Plane-wave PAW DFT in VASP, for free-standing layers with static nuclei, each in its method's own structure. Any values in HSE06 or the RPA are instead single points on the r²SCAN+rVV10 structures. Each layer's type of structure is assumed, and it may never have been made in that form. The cell is hexagonal, with 10 atoms. The polar shift is the height of the mobile ion (Cu or Ag) over the middle of the chalcogens' two planes. The barrier is the top of the path over the polar form, with that form's lattice held. Polarisations, energies and gaps weren't checked against measurements. r²SCAN+rVV10's polar displacements are 21% off those measured in bulk crystals."], "members": [{"member": "AgBiP₂Se₆", "note": "Its HSE06 values are at 500 eV and 6×6 k-points, which is finer than in most cases.", "r²SCAN+rVV10": 0.24, "PBEsol": 0.555, "LDA": 0.602}, {"member": "CuBiP₂Se₆", "note": "In r²SCAN+rVV10, PBEsol and LDA another form lies lower. In PBEsol its path has a deeper well, and so a climb that is greater than the barrier.", "r²SCAN+rVV10": 1.276, "r²SCAN": 1.329, "PBEsol": 1.246, "LDA": 1.255}], "agreement": {"margin": 0.01, "all methods": {"on_each_member's_sign": {"agree": 2, "disagree": 0}, "on_each_pair's_order": {"agree": 1, "disagree": 0}}, "PBEsol against r²SCAN+rVV10": {"on_each_member's_sign": {"agree": 2, "disagree": 0}, "on_each_pair's_order": {"agree": 1, "disagree": 0}, "mean_difference": 0.143, "mean_absolute_difference_as_percent_of_the_mean_size": 22.8, "mean_absolute_difference_in_changes_between_members_as_percent_of_their_mean_size": 33.3}, "LDA against r²SCAN+rVV10": {"on_each_member's_sign": {"agree": 2, "disagree": 0}, "on_each_pair's_order": {"agree": 1, "disagree": 0}, "mean_difference": 0.17, "mean_absolute_difference_as_percent_of_the_mean_size": 25.3, "mean_absolute_difference_in_changes_between_members_as_percent_of_their_mean_size": 37.0}}}, {"quantity": "the gap, in eV", "methods_and_checks": ["Plane-wave PAW DFT in VASP, for free-standing layers with static nuclei, each in its method's own structure. Any values in HSE06 or the RPA are instead single points on the r²SCAN+rVV10 structures. Each layer's type of structure is assumed, and it may never have been made in that form. The cell is hexagonal, with 10 atoms. The polar shift is the height of the mobile ion (Cu or Ag) over the middle of the chalcogens' two planes. The barrier is the top of the path over the polar form, with that form's lattice held. Polarisations, energies and gaps weren't checked against measurements. r²SCAN+rVV10's polar displacements are 21% off those measured in bulk crystals."], "members": [{"member": "AgBiP₂Se₆", "note": "Its HSE06 values are at 500 eV and 6×6 k-points, which is finer than in most cases.", "r²SCAN+rVV10": 1.838, "r²SCAN": 1.836, "PBEsol": 1.41, "LDA": 1.374, "HSE06": 2.356}, {"member": "CuBiP₂Se₆", "note": "In r²SCAN+rVV10, PBEsol and LDA another form lies lower. In PBEsol its path has a deeper well, and so a climb that is greater than the barrier.", "r²SCAN+rVV10": 1.702, "r²SCAN": 1.701, "PBEsol": 1.27, "LDA": 1.256, "HSE06": 2.241}], "agreement": {"margin": 0.02, "all methods": {"on_each_member's_sign": {"agree": 2, "disagree": 0}, "on_each_pair's_order": {"agree": 1, "disagree": 0}}, "r²SCAN against r²SCAN+rVV10": {"on_each_member's_sign": {"agree": 2, "disagree": 0}, "on_each_pair's_order": {"agree": 1, "disagree": 0}, "mean_difference": -0.0015, "mean_absolute_difference_as_percent_of_the_mean_size": 0.1, "mean_absolute_difference_in_changes_between_members_as_percent_of_their_mean_size": 0.7}, "PBEsol against r²SCAN+rVV10": {"on_each_member's_sign": {"agree": 2, "disagree": 0}, "on_each_pair's_order": {"agree": 1, "disagree": 0}, "mean_difference": -0.43, "mean_absolute_difference_as_percent_of_the_mean_size": 24.3, "mean_absolute_difference_in_changes_between_members_as_percent_of_their_mean_size": 2.9}, "LDA against r²SCAN+rVV10": {"on_each_member's_sign": {"agree": 2, "disagree": 0}, "on_each_pair's_order": {"agree": 1, "disagree": 0}, "mean_difference": -0.455, "mean_absolute_difference_as_percent_of_the_mean_size": 25.7, "mean_absolute_difference_in_changes_between_members_as_percent_of_their_mean_size": 13.2}, "HSE06 against r²SCAN+rVV10": {"on_each_member's_sign": {"agree": 2, "disagree": 0}, "on_each_pair's_order": {"agree": 1, "disagree": 0}, "mean_difference": 0.528, "mean_absolute_difference_as_percent_of_the_mean_size": 29.9, "mean_absolute_difference_in_changes_between_members_as_percent_of_their_mean_size": 15.4}}}]}